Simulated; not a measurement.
{"formula": "NiAuTe2", "space_group": "R-3m", "property": "relaxed structure and formation energy", "method": {"name": "r²SCAN+rVV10", "program": "our DFT code"}, "notes": ["A learned potential took the relaxation's first steps, and DFT finished it. No distortion of lower symmetry was looked for, except any that an order of spins or orbitals brings, so the crystal may be unstable against one.", "The values with spin–orbit coupling rest on a further run, with no atom moved and the spins started along c. All the others leave it out. In our tests on six compounds, our DFT code and VASP differed by 0.01 eV per atom on average in the coupling's effect on the formation energy.", "The hull is built from a list of measured and predicted phases of these elements, in the same method. Most of those were relaxed by a learned potential and then loosely by DFT, which in a few left the potential's cell as it was.", "In our tests the cohesive energies of 22 transition metals missed by 0.4 eV per atom on average, and a compound carries its elements' errors in proportion.", "The states at the Fermi level are averaged over about 0.1 eV.", "The formation energy is relative to ferromagnetic fcc Ni, fcc Au and trigonal Te.", "Our list of phases has no other structure of this formula, so none was compared.", "r²SCAN+rVV10 can give a metal moments that are too large, or that the real one lacks, and can choose the wrong order."], "values": {"formation_energy_eV_per_atom": -0.061, "energy_above_hull_meV_per_atom": 123, "cohesive_energy_eV_per_atom": 3.49, "band_gap_eV": 0.0, "states_at_fermi_level_per_eV_per_atom": 0.25, "unenhanced_sommerfeld_coefficient_mJ_per_K2_per_mol_of_atoms": 0.59, "density_g_per_cm3": 8.61, "volume_Å3_per_atom": 24.64, "magnetic_order": "antiferromagnetic", "kind_of_order_is_decided_in_this_method": true, "net_moment_μB_per_formula_unit": 0.0, "formation_energy_with_spin_orbit_eV_per_atom": -0.046, "band_gap_with_spin_orbit_eV": 0.0, "states_at_fermi_level_with_spin_orbit_per_eV_per_atom": 0.23, "dimensions_of_bonding": 3, "is_polar": false, "nearest_neighbours_Å": {"Au–Te": 2.58, "Ni–Te": 2.59}, "neighbours": {"Ni": "6 Te at 2.59 Å [NiTe₆ octahedron, angles 86 to 94°]", "Au": "2 Te at 2.58 Å (180° apart)", "Te": "1 Au at 2.58 Å and 3 Ni at 2.59 Å"}, "shortest_distances_of_other_pairs_Å": {"Ni–Ni": 3.79, "Au–Au": 3.79}, "lowest_mixture_of_other_formulas": [{"formula": "NiTe2", "space_group": "P-3m1", "share_of_atoms": 0.75, "formation_energy_eV_per_atom": -0.245, "structure_is_from": "the Materials Project"}, {"formula": "Au", "share_of_atoms": 0.25}], "energy_above_that_mixture_meV_per_atom": 123}, "structure": {"cell": {"a": 3.788, "c": 23.794}, "sites": [["Ni", "3a", 0, 0, 0], ["Au", "3b", 0, 0, 0.5], ["Te", "6c", 0, 0, 0.3915]], "relaxed_in": "r²SCAN+rVV10", "before_relaxation": {"source": "a calculated one from the Alexandria database", "space_group": "R-3m", "cell": {"a": 3.859, "c": 23.821}, "sites": [["Ni", "3a", 0, 0, 0], ["Au", "3b", 0, 0, 0.5], ["Te", "6c", 0, 0, 0.3897]]}}, "notes_on_the_results": {"notes": ["Through its 6 Te, Ni shares edges with 6 Ni. That count leaves out Au.", "Its electrons could fill whole bands, but these overlap the next by at least 1.91 eV."], "on_the_method": {"known_error": "On compounds with a large volume per atom in our tests, it missed measured formation enthalpies by 0.06 eV per atom and volumes by 1.7% on average. Its competing phases and elements may have used any of our builds. Put on one zero, their energies agreed within 0.13 meV per atom in nine of ten, but about one magnetic run in fifty ended in another state."}}, "run_times": {"relaxation_and_ground_state": ["The learned potential PET-OMat, first guess at the structure, which DFT may not use (4 atoms): 9 s on 4 vCPUs (AMD EPYC).", "Our DFT code, r²SCAN+rVV10 single point, 5 runs: from 7 s (4 atoms, 100 k-points, spin-polarised) to 14 s (8 atoms, 196 k-points, spin-polarised, light settings) on 4 vCPUs (AMD EPYC), summing to 49 s.", "Our DFT code, r²SCAN+rVV10 single point, 4 runs (spin-polarised): from 11 s (8 atoms, 196 k-points, light settings) to 24 s (16 atoms, 108 k-points, light settings) on 16 vCPUs (AMD EPYC), summing to 62 s.", "Our DFT code, r²SCAN+rVV10 relaxation, 3 runs (spin-polarised): from 12 s (4 atoms, 400 k-points, 6 steps) to 35 s (4 atoms, 2,700 k-points, 5 steps) on 16 vCPUs (AMD EPYC), summing to 62 s.", "Our DFT code, r²SCAN+rVV10 single point with band energies (8 atoms, 578 k-points, bands at 148 k-points, spin-polarised): 49 s on 16 vCPUs (AMD EPYC).", "Our DFT code, r²SCAN+rVV10 single point with density of states (8 atoms, 121 k-points, 968-point k-mesh for the density of states, spin-polarised): 14 s on 16 vCPUs (AMD EPYC).", "Our DFT code, r²SCAN+rVV10+SOC single point with density of states (8 atoms, 121 k-points, 968-point k-mesh for the density of states): 29 s on 16 vCPUs (AMD EPYC).", "Together these used 61 vCPU-minutes."]}}